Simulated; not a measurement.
{"formula": "RbNa2TaSe4", "space_group": "I-42m", "property": "band gap", "method": {"name": "HSE06, without phonons or spin–orbit coupling, but for the values that name the coupling", "program": "dft", "known_error": "In our tests on 150 semiconductors to which it gave 1 to 4 eV, HSE06 missed the measured gap by 0.3 eV on average, and was up to about 1 eV too narrow in ionic ones."}, "notes": ["The change that spin–orbit coupling makes to the gap is from HSE06 made self-consistent with it.", "In our tests on 16 gaps under 4 eV, HSE06 with the coupling was 0.2 eV narrower than measured on average, and it can be 1 eV narrower in an ionic crystal.", "Coordinates of k are in the reciprocal axes of the conventional cell."], "structure": {"cell": {"a": 7.515, "c": 8.763}, "sites": [["Rb", "2a", 0, 0, 0], ["Na", "4d", 0, 0.5, 0.25], ["Ta", "2b", 0, 0, 0.5], ["Se", "8i", 0.187, 0.187, 0.3462]], "relaxed_in": "r²SCAN+rVV10", "starting_structure": "a calculated one from the Alexandria database"}, "values": {"band_gap_eV": 2.88, "gap_type": "direct", "valence_top_at": "zone-boundary point k = (0, 0, 1)", "conduction_bottom_at": "zone-boundary point k = (0, 0, 1)", "least_direct_gap_eV": 2.88, "band_gap_with_spin_orbit_eV": 2.8, "least_direct_gap_with_spin_orbit_eV": 2.8}, "ground_state": {"method": "r²SCAN+rVV10", "program": "dft", "energy_above_hull_meV_per_atom": 23, "band_gap_eV": 2.34, "band_gap_with_spin_orbit_eV": 2.27, "magnetic_order": "none"}, "run_times": {"this_property": ["HSE06 single point with band energies (8 atoms, 45 k-points, bands at 4 k-points): 12 s on 16 vCPUs (AMD EPYC).", "HSE06 single point (8 atoms, 16 k-points): 5 s on 16 vCPUs (AMD EPYC).", "HSE06+SOC single point (8 atoms, 16 k-points): 65 s on 16 vCPUs (Intel Xeon).", "Together these used 22 vCPU-minutes."]}}